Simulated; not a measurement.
{"fragment": "SiIOH", "formula": "SiHOI", "face": "tetragonal WSi₂(112)", "about": "Part of a network of reactions for the thermal atomic layer deposition of WSi2 on itself. The slab was cut from the crystal at rev-vdW-DF2's lattice (a = 3.226, c = 7.858 Å), and is 8.4 Å thick, with its lowest 57% of atoms held and Si outermost. In rev-vdW-DF2 it had the lowest surface energy of 19 endings of 9 low-index faces that aren't polar, each in its smallest cell, at chemical potentials midway between those of the film's equilibria with its two neighbouring solids. In rev-vdW-DF2's tests of this slab with Cl, CO and an adatom, a finer k-mesh than the energies' moved an energy of adsorption by up to 0.005 eV (0.3%), a wider cell (where the site was the same) by 0.04 eV (2.4%), and more held layers by 0.09 eV (5.5%), where the percentages are of those energies' mean size. Its outer atoms shift off their symmetric places, in patterns that lie within 0.02 eV a cell of one another. The film is taken to be this form of the crystal, though it may grow in another, or be amorphous.", "method": "Plane-wave PAW DFT. rev-vdW-DF2 made the structures and vibrations, from starts that learned potentials proposed, and r²SCAN+rVV10, optB88-vdW and RPBE are single points on those structures. optB88-vdW is close kin to rev-vdW-DF2, so their agreement shows little, and RPBE has no dispersion, so it binds large fragments too weakly. A star marks what is adsorbed. Each fragment is alone in its cell on a clean face, where a film that grows is crowded and rough. Energies are electronic, with no zero-point energy unless they say so. The slab is W24Si60, with its lowest 48 atoms held, in a cell of 1.24 nm² by 25 Å, with a dipole correction. Its k-mesh is 2×2 shifted for structures and 3×3 for energies, which are extrapolated from a Gaussian smearing of 0.2 eV. Each energy had a search for lower electronic states. rev-vdW-DF2's also tested for a magnet, and the other methods have spin only where it found one. Free molecules and solids were relaxed in rev-vdW-DF2 too, in cells and meshes of their own, and each method has one cutoff for them and the slab. Atoms count as bonded within 1.22 times the sum of their covalent radii plus 0.1 Å, and hollows of different stacking aren't told apart. Wavenumbers are with the slab held still, so by the reduced mass the stretch of a bond to one of its atoms is too low, by up to about half where that atom is much the lighter.", "search": "The learned potential PET-MAD relaxed 112 starts, which were made by docking it at random sites. It then tried 64 changes to the lowest. Another learned potential relaxed 144 more starts. DFT relaxed 5 of the proposed structures.", "known_errors": ["Against 9 binding energies of H, O and small molecules on Ru, Rh and Ir, derived from measurements, the mean absolute error was 0.33 eV (29% of the mean size) in rev-vdW-DF2, 0.49 (43%) in r²SCAN+rVV10, 0.33 (29%) in optB88-vdW and 0.29 (25%) in RPBE. In rev-vdW-DF2, all of them were too strong. RPBE's error is mostly that of NH₃ and two alkanes, which it binds too weakly or not at all. In rev-vdW-DF2, 7 differences between them of over 0.2 eV (0.61 on average) were 25% off, and 100% had the right sign. So rev-vdW-DF2 missed our pass mark (0.2 eV and 25%, with differences under 50% off and 85% right in sign). Trends between faces are barely tested. No measured case had a halogen, a precursor or a large ligand, or was on Mo or a compound.", "A random 75 early fragments were searched again, about three times as hard and from another seed. In rev-vdW-DF2 that found a state over 0.1 eV lower (3% of a mean formation energy) in 6 of them, by at most 0.8 eV. The larger ones among them had had about 50 to 65 starts on PET-MAD, where later ones have 112."], "first_starts_that_became_something_else_on_PET-MAD": {"SiOH* + I*": 21, "OH* + SiI*": 10, "OH* + I* + Si*": 3}, "formation_energy_eV": {"reaction": "H2O(g) + SiH4(g) + HI(g) → SiIOH* + 3 H2(g)", "rev-vdW-DF2": -2.39, "r²SCAN+rVV10": -2.54, "optB88-vdW": -2.41, "RPBE": -1.5, "range": "1.04 eV, 47% of their mean size (0.15 eV without RPBE)", "signs": "agree"}, "in_rev-vdW-DF2": {"bonded": "Si to 1 Si and 1 W", "bonds_to_the_slab_Å": {"Si3–Si(s)": [2.29], "Si3–W(s)": [2.52]}, "own_bonds_Å": {"O1–H2": 0.97, "O1–Si3": 1.66, "Si3–I4": 2.52}, "bader_charge_e": -0.02, "bader_charges_e": {"O1": -1.39, "H2": 0.57, "Si3": 1.29, "I4": -0.49}, "work_function_eV": {"clean": 4.63, "with_it": 4.52}, "d_band_centre_of_the_bonded_atoms_when_clean_eV": -0.31, "largest_move_of_a_slab_atom_Å": 0.28, "wavenumbers_cm-1": "22 33 72 121 177 214 272 292 379 789 868 3693", "poses_and_their_eV_above_it_on_the_structures_mesh": [["Si to 1 Si and 1 W", 0.0], ["Si to 1 Si and 1 W", 0.03], ["Si to 2 Si", 0.15], ["O to 1 Si; Si to 2 Si and 1 W", 0.38]], "structure_Å": "O1 0.00 0.00 2.19; H2 -0.14 -0.20 3.13; Si3 0.87 -1.11 1.31; I4 2.59 -2.04 2.90; W(s) 1.30 -0.80 -1.15; Si(s) -0.23 -2.75 0.15"}, "run_times": ["a search for a fragment's poses with the learned potential PET-MAD (88 atoms): 459 s on 16 vCPUs (Intel Xeon).", "relaxations with a learned potential, and not DFT (88 atoms): 11 s on one shared H100.", "rev-vdW-DF2 relaxation of a slab, 6 runs (84 to 88 atoms): 26 to 432 s each on 16 vCPUs (AMD EPYC, Intel Xeon).", "rev-vdW-DF2 single point on a slab, with a search for lower electronic states, 3 runs (84 to 88 atoms): 16 to 256 s each on 16 vCPUs (AMD EPYC).", "r²SCAN+rVV10 single point on a slab, with a search for lower electronic states, 2 runs (84 to 88 atoms): 82 to 133 s each on 16 vCPUs (AMD EPYC).", "optB88-vdW single point on a slab, with a search for lower electronic states, 2 runs (84 to 88 atoms): 29 to 47 s each on 16 vCPUs (AMD EPYC).", "RPBE single point on a slab, with a search for lower electronic states, 2 runs (84 to 88 atoms): 19 to 28 s each on 16 vCPUs (AMD EPYC).", "rev-vdW-DF2 force constants of an adsorbate by finite differences in the DFT code (88 atoms): 557 s on 16 vCPUs (Intel Xeon)."]}